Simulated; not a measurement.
{"formula": "Bi4Co6O19", "space_group": "R3", "property": "relaxed structure and formation energy", "method": {"name": "r²SCAN+U (U = 2.3 eV on Co)", "program": "dft", "known_error": "On oxides and halides with a U in our tests, it missed measured formation enthalpies by 0.03 eV per atom and volumes by 1% on average. Its competing phases and elements may have used any of our builds. Put on one zero, their energies agreed within 0.13 meV per atom in nine of ten, but about one magnetic run in fifty ended in another state."}, "notes": ["A learned potential took the relaxation's first steps, and DFT finished it. No distortion of lower symmetry was looked for, except any that an order of spins or orbitals brings, so the crystal may be unstable against one.", "The values with spin–orbit coupling rest on a further run, with no atom moved and the spins started along c. All the others leave it out. In our tests on four compounds of Pb, formation energies lay 0.12 eV per atom below measured enthalpies on average without the coupling, and 0.03 below with it.", "The hull is built from a list of measured and predicted phases of these elements, in the same method. Most of those were relaxed by a learned potential and then loosely by DFT, which in a few left the potential's cell as it was.", "The energies of the metals with a U, and of O₂, F₂ and Cl₂, each have a shift that is fitted to measured formation enthalpies.", "The states at the Fermi level are averaged over about 0.1 eV.", "A label such as Bi1 counts that element's sites, in the structure's order.", "The formation energy is relative to rhombohedral Bi, Co's fitted energy and O₂'s fitted energy.", "Our list of phases has no other structure of this formula, so none was compared.", "r²SCAN+U can choose the wrong magnetic order, or give one to a crystal that really has none.", "With a U, an order of the d orbitals can distort a crystal far more than it really does."], "caution": "Some of these results are doubtful; see the notes after them.", "values": {"formation_energy_eV_per_atom": -0.993, "energy_above_hull_meV_per_atom": 135, "band_gap_eV": 0.0, "states_at_fermi_level_per_eV_per_atom": 0.21, "unenhanced_sommerfeld_coefficient_mJ_per_K2_per_mol_of_atoms": 0.48, "density_g_per_cm3": 7.92, "volume_Å3_per_atom": 10.79, "magnetic_order": "ferromagnetic", "kind_of_order_is_decided_in_this_method": false, "net_moment_μB_per_formula_unit": 8.0, "formation_energy_with_spin_orbit_eV_per_atom": -0.921, "band_gap_with_spin_orbit_eV": 0.0, "states_at_fermi_level_with_spin_orbit_per_eV_per_atom": 0.2, "dimensions_of_bonding": 3, "is_polar": true, "nearest_neighbours_Å": {"Co–O": 1.8, "Bi–O": 2.37}, "neighbours": {"Bi1 and Bi2": "10 O at 2.37 to 2.74 Å", "Co1 and Co2": "6 O at 1.80 to 1.88 Å [CoO₆ octahedron, angles 84 to 107°]", "O1": "4 Bi (1 at 2.37 and 3 at 2.49 Å)", "O2, O3 and O6": "2 Co at 1.83 to 1.87 Å (121 to 122° apart) and 2 Bi at 2.41 to 2.60 Å", "O4": "2 Co at 1.82 and 1.85 Å (122° apart) and 2 Bi at 2.41 and 2.74 Å", "O5 and O7": "2 Co at 1.80 to 1.88 Å (94° apart) and 2 Bi at 2.52 to 2.62 Å"}, "shortest_distances_of_other_pairs_Å": {"Co–Co": 2.69, "Bi–Co": 3.15, "Bi–Bi": 3.97}, "lowest_mixture_of_other_formulas": [{"formula": "Co3O4", "space_group": "Fd-3m", "share_of_atoms": 0.483, "formation_energy_eV_per_atom": -1.309, "structure_is_from": "the Materials Project"}, {"formula": "BiO2", "space_group": "C2/c", "share_of_atoms": 0.414, "formation_energy_eV_per_atom": -1.199, "structure_is_from": "the Materials Project"}, {"formula": "O2", "share_of_atoms": 0.103}], "energy_above_that_mixture_meV_per_atom": 135}, "structure": {"cell": {"a": 12.048, "c": 7.47}, "sites": [["Bi", "3a", 0, 0, 0], ["Bi", "9b", 0.1082, 0.5555, 0.2384], ["Co", "9b", 0.0532, 0.604, 0.796], ["Co", "9b", 0.113, 0.3833, 0.9151], ["O", "3a", 0, 0, 0.6834], ["O", "9b", 0.0295, 0.355, 0.4009], ["O", "9b", 0.043, 0.7019, 0.3501], ["O", "9b", 0.0702, 0.186, 0.2564], ["O", "9b", 0.0984, 0.5473, 0.5883], ["O", "9b", 0.1984, 0.7582, 0.7445], ["O", "9b", 0.213, 0.7825, 0.119]], "relaxed_in": "r²SCAN+U (U = 2.3 eV on Co)", "before_relaxation": {"source": "a calculated one from the Alexandria database", "space_group": "I23", "cell": {"a": 8.65}, "sites": [["Bi", "8c", 0.1638, 0.1638, 0.1638], ["Co", "12e", 0.1581, 0.5, 0], ["O", "2a", 0, 0, 0], ["O", "12d", 0.3544, 0, 0], ["O", "24f", 0.0301, 0.2876, 0.671]]}}, "notes_on_the_results": {"notes": ["Another state ties with parallel spins, which are shown by convention.", "The crystal's relaxation began in space group I23 with 29 atoms in the primitive cell, and didn't keep that symmetry.", "Through its 10 O, each Bi shares faces with 3 Co, edges with 3 Bi and 3 Co, and corners with 6 Bi and 3 Co. Through its 6 O, each Co shares faces with 2 Bi, edges with 2 Bi and 1 Co, and corners with 2 Bi and 4 Co (Co–O–Co 121 to 122°).", "The magnetic order is undecided, since the lowest states are too close to rank with confidence.", "Occupations of the d shells' natural orbitals, out of 1 for each spin, with U = 2.3 eV on Co: Co1, majority 0.99 × 3, 0.53, 0.50 and minority 0.98, 0.94, 0.51, 0.39, 0.28; Co2, majority 0.99 × 3, 0.54, 0.51 and minority 0.98, 0.92, 0.50, 0.38, 0.29.", "The electrons with a U may settle in several states, and this is the lowest that a search found in this cell. The orbitals with a U have less symmetry than the starting structure, and the atoms were free to follow.", "Its Fermi level lies about 0.3 eV below a gap of about 0.7 eV, with 2 holes between them for every 29 atoms.", "The crystal comes out as a metal with its U, which suits insulators: a U favours moments, and an order of charges or orbitals that would open a gap can be missed."]}, "run_times": {"relaxation_and_ground_state": ["The learned potential PET-OMat, first guess at the structure, which DFT may not use (29 atoms): 9 s on 4 vCPUs (Intel Xeon).", "r²SCAN+U single point, 24 runs (29 atoms, 3×3×3 k-mesh, spin-polarised): from 21 s to 3.4 min on 4 vCPUs (AMD EPYC), summing to 19 min.", "r²SCAN+U single point, 24 runs: from 17 s (29 atoms, 5×5×5 k-mesh, light settings) to 17 min (29 atoms, 7×7×7 k-mesh, spin-polarised) on 16 vCPUs (AMD EPYC), summing to 58 min.", "r²SCAN+U search for the lowest filling of the orbitals, 4 runs (29 atoms, 2×2×2 k-mesh, spin-polarised, light settings): 39 s to 9.8 min each on 4 vCPUs (AMD EPYC), summing to 26 min.", "r²SCAN+U relaxation, 9 runs: from 46 s (29 atoms, 5×5×5 k-mesh, 9 steps) to 12 min (58 atoms, 75 k-points, spin-polarised, 10 steps) on 16 vCPUs, summing to 33 min.", "r²SCAN+U single point with band energies, 3 runs (29 atoms, 256 k-points, spin-polarised): from 62 s (bands at 19 k-points) to 2.0 min (bands at 149 k-points) on 16 vCPUs, summing to 4.5 min.", "r²SCAN+U single point with density of states (29 atoms, 4×4×4 k-mesh, 8×8×8 k-mesh for the density of states, spin-polarised): 60 s on 16 vCPUs (AMD EPYC).", "r²SCAN+U+SOC single point with density of states (29 atoms, 4×4×4 k-mesh, 8×8×8 k-mesh for the density of states): 3.7 min on 16 vCPUs (AMD EPYC).", "Together these used 30 vCPU-hours."]}}